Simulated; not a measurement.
{"formula": "Rb3PbNp2O9", "space_group": "P-3m1", "property": "a calculation that gave no result", "of": {"calculation": "a fit to the energies of spin orders", "settings": {"transition": "Néel"}}, "method": {"name": "a fit to the energies of spin orders, for the crystal as relaxed in r²SCAN+U (U = 1 eV on Np)", "program": "The DFT code for the ground state"}, "notes": ["The remaining notes are on the crystal's structure and ground state.", "The ground state's moments on neptunium are the spins alone, without the orbital moments that spin–orbit coupling brings. The real moments on neptunium, and their order, may be quite different, or they may vanish.", "r²SCAN+U can choose the wrong magnetic order, or give one to a crystal that really has none."], "structure": {"cell": {"a": 6.098, "c": 7.494}, "sites": [["Rb", "1a", 0, 0, 0], ["Rb", "2d", "1/3", "2/3", 0.34], ["Pb", "1b", 0, 0, 0.5], ["Np", "2d", "1/3", "2/3", 0.836], ["O", "3e", 0.5, 0, 0], ["O", "6i", 0.1767, 0.8233, 0.6815]], "relaxed_in": "r²SCAN+U (U = 1 eV on Np)", "starting_structure": "a calculated one from the Alexandria database"}, "ground_state": {"method": "r²SCAN+U", "program": "dft", "energy_above_hull_meV_per_atom": 43, "magnetic_order": "antiferromagnetic"}, "notes_on_the_results": {"notes": ["The calculation in r²SCAN+U (U = 1 eV on Np) gave no ordering temperature. The couplings were to be fitted to the energies of collinear orders. 13 runs were made, in cells of up to 30 atoms, of which 4 are left out, for moments that changed their sizes or directions. The k-meshes have 45 to 100 points. That leaves too few to fix the couplings, so there are no values. Spins that turn over or change size with their order don't follow a Heisenberg model."]}, "run_times": {"this_calculation": ["r²SCAN+U single point, 11 runs (30 atoms, spin-polarised): from 23 s (50 k-points) to 2.5 min (48 k-points) on 16 vCPUs, summing to 11 min.", "r²SCAN+U single point, 2 runs (15 atoms, 100 k-points, spin-polarised): 53 s to 2.2 min each on 4 vCPUs (Intel Xeon).", "Together these used 3.1 vCPU-hours."]}}